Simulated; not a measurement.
{"formula": "In2O3", "space_group": "Pbcn", "property": "Seebeck coefficient against doping and temperature", "of": {"carriers": "holes"}, "method": {"name": "Boltzmann equation at a constant relaxation time, on r²SCAN's bands with spin–orbit coupling", "program": "The DFT code and BoltzTraP2 26.3.1"}, "notes": ["BoltzTraP2 interpolated the bands from 154 k-points that symmetry leaves distinct, and misses further points near the edges by about 4 meV.", "Each mass is that of one parabolic band with as many holes and the same conductivity or Seebeck coefficient.", "The values without an axis are for grains of all orientations side by side.", "While one sign of carrier conducts, the coefficient depends on how the relaxation time changes with energy, and not on its length. The second set of values has scattering in proportion to the density of states, which in doped crystals missed measurements by more, nearly always falling short, and sometimes had the wrong sign.", "Doping only moves the Fermi level in the static crystal's bands, which is crude at 10²¹ per cm³. Phonon drag and polarons are left out, and whether the crystal can be so doped or so heated isn't calculated.", "The remaining notes are on the crystal's structure and ground state.", "The gap of an oxide of Zn, Cd, In or tetravalent Sn in r²SCAN is often half the real one."], "caution": "Some of these results are doubtful; see the notes after them.", "structure": {"cell": {"a": 7.974, "b": 5.516, "c": 5.611}, "sites": [["In", "8d", 0.1146, 0.2475, 0.0288], ["O", "4c", 0, 0.9573, 0.25], ["O", "8d", 0.1508, 0.3903, 0.3955]], "relaxed_in": "r²SCAN", "starting_structure": "a calculated one from the Materials Project"}, "values": {"net_doping_per_cm3": [1e+18, 1e+19, 1e+20, 1e+21], "seebeck_coefficient_microvolt_per_K": {"300 K": [818, 620, 423, 235], "600 K": [892, 694, 495, 298], "900 K": [914, 727, 529, 331]}, "seebeck_coefficient_with_scattering_by_density_of_states_microvolt_per_K": {"300 K": [707, 508, 313, 136], "600 K": [841, 643, 445, 254], "900 K": [-585, 657, 510, 315]}, "seebeck_coefficient_by_axis_microvolt_per_K": {"a": {"300 K": [800, 602, 405, 218], "600 K": [882, 684, 486, 289], "900 K": [911, 724, 525, 328]}, "b": {"300 K": [802, 604, 407, 221], "600 K": [880, 681, 483, 286], "900 K": [898, 714, 516, 318]}, "c": {"300 K": [854, 656, 458, 262], "600 K": [908, 710, 511, 313], "900 K": [927, 738, 540, 341]}}, "conductivity_over_relaxation_time_1e18_per_ohm_m_s": {"300 K": [0.0053, 0.053, 0.53, 4.8], "600 K": [0.0034, 0.034, 0.34, 3.3], "900 K": [0.0028, 0.027, 0.27, 2.7]}, "conductivity_over_relaxation_time_by_axis_1e18_per_ohm_m_s": {"a": {"300 K": [0.0061, 0.061, 0.6, 5.3], "600 K": [0.0035, 0.035, 0.35, 3.3], "900 K": [0.0027, 0.027, 0.27, 2.6]}, "b": {"300 K": [0.0048, 0.047, 0.47, 4.1], "600 K": [0.0027, 0.027, 0.27, 2.6], "900 K": [0.0021, 0.021, 0.21, 2.0]}, "c": {"300 K": [0.0052, 0.052, 0.52, 5.1], "600 K": [0.004, 0.04, 0.4, 4.0], "900 K": [0.0035, 0.034, 0.34, 3.4]}}, "fermi_level_below_the_valence_band_top_eV": {"300 K": [-0.18, -0.12, -0.06, 0.0], "600 K": [-0.43, -0.31, -0.19, -0.07], "900 K": [-0.69, -0.51, -0.33, -0.15]}, "conductivity_mass_in_electron_masses": {"300 K": [5.3, 5.3, 5.3, 5.8], "600 K": [8.2, 8.2, 8.3, 8.5], "900 K": [10, 10, 10, 11]}, "seebeck_mass_in_electron_masses": {"300 K": [12, 12, 12, 13], "600 K": [11, 11, 11, 11], "900 K": [9.4, 9.5, 9.5, 9.3]}, "highest_power_factor_over_relaxation_time_1e10_W_per_m_K2_s": {"300 K": 27, "600 K": 29, "900 K": 29}, "doping_at_that_power_factor_per_cm3": {"300 K": 1e+21, "600 K": 1e+21, "900 K": 1e+21}, "seebeck_coefficient_at_that_power_factor_microvolt_per_K": {"300 K": 235, "600 K": 298, "900 K": 331}, "gap_of_these_bands_eV": 1.58}, "ground_state": {"method": "r²SCAN", "program": "dft", "energy_above_hull_meV_per_atom": 39, "magnetic_order": "none"}, "notes_on_the_results": {"notes": ["The undoped crystal's own electrons and holes change the coefficient by 10 μV/K or more up to 10¹⁸ per cm³ at 900 K, and the second set's often at heavier doping and lower temperature too. Those values hang on the gap, and on giving electrons and holes the same relaxation time. r²SCAN usually makes a gap too narrow. HSE06 gives these bands a gap of 2.48 eV.", "The holes are so heavy that they may hop rather than move in bands, which the calculation assumes.", "The bands have a gap of 1.58 eV, against a gap of 1.58 eV without spin–orbit coupling.", "Within 0.3 eV of their top, the valence bands have maxima at a point near k = (0, 0, 0.38) (2 valleys), at Γ (one valley), at the zone-boundary point k = (0, 0, 0.5) (one valley, 0.02 eV lower), at the zone-boundary point k = (0.5, 0.5, 0) (one valley, shared by 2 bands, 0.03 eV lower) and further off at other points. Here k is in the reciprocal axes of the conventional cell. Valleys with a barrier of under 15 meV between them count as one.", "The highest power factor is sought among the dopings of 10¹⁷ to 10²¹ per cm³ that give the coefficient the carriers' own sign, and leave the Fermi level within 0.5 eV of the gap. At 300, 600 and 900 K it is still rising at one of those limits.", "The remaining notes are on the crystal's structure and ground state.", "The crystal lies 39 meV per atom above another structure of this formula, a measured one (COD 2310009) in space group Ia-3."], "on_the_method": {"known_error": "In our only tests with gaps over 1 eV in r²SCAN, on three oxides and TiCoSb, whose gaps reach 2.2 eV, it fell short of all 14 measured coefficients, typically by a third."}}, "run_times": {"this_property": ["r²SCAN+SOC single point with band energies, 4 runs (20 atoms, 36 k-points): from 12 s (bands at 4 k-points) to 43 s (bands at 98 k-points) on 16 vCPUs (AMD EPYC), summing to 1.7 min.", "BoltzTraP2, band interpolation and Boltzmann transport (20 atoms, 16 bands, 154 irreducible k-points): 10 s on 4 vCPUs (Intel Xeon).", "BoltzTraP2, band interpolation and search for valleys (20 atoms, 16 bands, 154 irreducible k-points): 7 s on 4 vCPUs (Intel Xeon).", "Together these used 29 vCPU-minutes."]}}